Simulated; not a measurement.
{"formula": "ScTiTaO6", "space_group": "P4_2nm", "property": "orbital make-up of the electronic states", "method": {"name": "r²SCAN, with Löwdin's projections of the states", "program": "our DFT code", "known_error": "In our tests on 61 crystals, our DFT code and VASP agreed within 0.05 eV on a centre and 1 point on a share nine times in ten, but another choice of orbitals often changes a share by 10 to 60% of itself, and typically moves a centre by 0.1 eV, or by 0.3 for an early metal's d and 0.7 for a metal's p."}, "notes": ["Our DFT code projects the states on free atoms' orbitals, made orthogonal by Löwdin's method, and our own script averages over energy, so counts and shares are approximate.", "A shell's centre is the mean energy of the middle 80% of its filled states, over all its element's atoms, and its marks are the means around their 10% and 90% points. Its count includes its share of the bonds, so a formally empty shell has one too.", "What a shell has below the lowest energy that is counted, as in the 2s bands of N, O and F, is left out, so its count can be short.", "Energies are from the valence-band top, and states are counted down to −12 eV. A shell may have gaps between its marks, so its centre is a mean and needn't be a level. Weight in a distant band can pull a mark far out, and the centre too.", "The shares of the highest filled and the lowest empty state are means over any states that are degenerate with them. Those within 0.3 eV can differ, since a flatter band nearby can outweigh that state.", "The rest of the states lies in shells that aren't named, such as most elements' outer s, or in no orbital, as between the atoms. Most metals' empty p shells aren't projected on, so their neighbours' counts and shares take in part of that weight.", "The d shell of Sc is wide enough to take in part of the neighbours' states, so its weight in the filled states can be too high.", "These states are calculated without spin–orbit coupling, which would split Ta 5d.", "The remaining notes are on the crystal's structure and ground state.", "The gap in r²SCAN is typically 20 to 30% too narrow, by our tests."], "structure": {"cell": {"a": 4.706, "c": 9.213}, "sites": [["Sc", "2a", 0, 0, 0], ["Ti", "2a", 0, 0, 0.3316], ["Ta", "2a", 0, 0, 0.666], ["O", "4c", 0.1869, 0.1869, 0.4964], ["O", "4c", 0.1999, 0.1999, 0.175], ["O", "4c", 0.2024, 0.2024, 0.8216]], "relaxed_in": "r²SCAN", "starting_structure": "a calculated one from the Alexandria database"}, "values": {"filled_shells": {"Sc 3d": {"electrons_per_atom": 1.1, "centre_eV": -3.16, "lower_mark_eV": -4.9, "upper_mark_eV": -1.3}, "Ti 3d": {"electrons_per_atom": 1.9, "centre_eV": -3.59, "lower_mark_eV": -5.0, "upper_mark_eV": -1.7}, "Ta 5d": {"electrons_per_atom": 2.3, "centre_eV": -4.1, "lower_mark_eV": -5.1, "upper_mark_eV": -2.1}, "O 2p": {"electrons_per_atom": 4.9, "centre_eV": -2.67, "lower_mark_eV": -4.8, "upper_mark_eV": -0.9}}, "shares_within_0.3_eV_of_the_valence_band_top_percent": {"O 2p": 98, "the rest": 1}, "shares_within_0.3_eV_of_the_conduction_band_bottom_percent": {"Ti 3d": 71, "Ta 5d": 16, "O 2p": 7, "Sc 3d": 5, "the rest": 1}, "shares_of_the_highest_filled_state_percent": {"O 2p": 99}, "shares_of_the_lowest_empty_state_percent": {"Ti 3d": 70, "Ta 5d": 23, "O 2p": 3, "Sc 3d": 3}}, "ground_state": {"method": "r²SCAN", "program": "our DFT code", "energy_above_hull_meV_per_atom": 28, "magnetic_order": "none"}, "run_times": {"this_property": ["Our DFT code, r²SCAN single point with density of states (18 atoms, 108 k-points, 864-point k-mesh for the density of states): 28 s on 16 vCPUs (AMD EPYC)."]}}